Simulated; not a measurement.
{"formula": "YZn17Al", "space_group": "R3m", "property": "orbital make-up of the electronic states", "method": {"name": "r²SCAN, with Löwdin's projections of the states", "program": "our DFT code", "known_error": "In our tests on 61 crystals, our DFT code and VASP agreed within 0.05 eV on a centre and 1 point on a share nine times in ten, but another choice of orbitals often changes a share by 10 to 60% of itself, and typically moves a centre by 0.1 eV, or by 0.3 for an early metal's d and 0.7 for a metal's p."}, "notes": ["Our DFT code projects the states on free atoms' orbitals, made orthogonal by Löwdin's method, and our own script averages over energy, so counts and shares are approximate.", "A shell's centre is the mean energy of the middle 80% of its filled states, over all its element's atoms, and its marks are the means around their 10% and 90% points. Its count includes its share of the bonds, so a formally empty shell has one too.", "In our tests against measurement (in arXiv:1505.05245 and arXiv:2007.11150), r²SCAN put the d states of Zn and Cd 1.6 to 3.2 eV too high.", "Energies are from the Fermi level, and states are counted down to −17 eV. A shell may have gaps between its marks, so its centre is a mean and needn't be a level. Weight in a distant band can pull a mark far out, and the centre too.", "Densities of states are of both spins, and are converged to about 5%, except beside narrow peaks and in dips. Those at the Fermi level are averaged over about 0.1 eV, so beside a steep edge they take in its tail.", "The d shell of Y is wide enough to take in part of the neighbours' states, so its weight in the filled states and at the Fermi level can be too high."], "caution": "Some of these results are doubtful; see the notes after them.", "structure": {"cell": {"a": 8.733, "c": 13.274}, "sites": [["Y", "3a", 0, 0, 0.0003], ["Zn", "3a", 0, 0, 0.2391], ["Zn", "3a", 0, 0, 0.4347], ["Zn", "9b", 0.1636, 0.8364, 0.1594], ["Zn", "9b", 0.166, 0.834, 0.8325], ["Zn", "9b", 0.1669, 0.8331, 0.5137], ["Zn", "18c", 0.005, 0.3561, 0.0012], ["Al", "3a", 0, 0, 0.7514]], "relaxed_in": "r²SCAN", "starting_structure": "a calculated one from the Alexandria database"}, "values": {"filled_shells": {"Y 4d": {"electrons_per_atom": 3.2, "centre_eV": -2.16, "lower_mark_eV": -6.9, "upper_mark_eV": -0.4}, "Zn 3d": {"electrons_per_atom": 10.0, "centre_eV": -7.9, "lower_mark_eV": -8.6, "upper_mark_eV": -7.3}, "Al 3p": {"electrons_per_atom": 3.2, "centre_eV": -3.47, "lower_mark_eV": -8.3, "upper_mark_eV": -0.6}}, "states_at_the_fermi_level_per_eV_per_atom": 0.22, "mean_states_per_eV_per_atom_in_ranges_from_the_fermi_level": {"−1.5 to 0 eV": 0.29, "−0.3 to 0 eV": 0.24, "0 to 0.3 eV": 0.19, "0 to 1.5 eV": 0.24}, "shares_at_the_fermi_level_percent": {"Y 4d": 13, "Al 3p": 9, "Zn 3d": 3, "the rest": 75}, "states_at_the_fermi_level_per_eV_per_atom_of_its_element": {"Y 4d": 0.55, "Zn 3d": 0.006, "Al 3p": 0.38}}, "ground_state": {"method": "r²SCAN", "program": "our DFT code", "energy_above_hull_meV_per_atom": 38, "magnetic_order": "none"}, "notes_on_the_results": {"notes": ["Within 1.5 eV of the Fermi level the density of states, per eV and atom and averaged over about 0.1 eV, is highest (0.37) at the upper end of that range. Within 1.5 eV of the Fermi level it is lowest (0.17) at +1.05 eV.", "The rest of the states lies in shells that aren't named, such as most elements' outer s, or in no orbital, as between the atoms. At the Fermi level it is so large that the named shells are a poor description. Most metals' empty p shells aren't projected on, so their neighbours' counts and shares take in part of that weight."]}, "run_times": {"this_property": ["Our DFT code, r²SCAN single point with density of states (19 atoms, 6×6×6 k-mesh, 10×10×10 k-mesh for the density of states): 1.9 min on 16 vCPUs (Intel Xeon)."]}}